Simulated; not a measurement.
{"formula": "KNO3", "space_group": "Pnma", "property": "band gap under pressure", "method": {"name": "r²SCAN, from cells of slightly less and more volume with the shape and atoms relaxed, at 0 K", "program": "dft", "known_error": "In our tests of r²SCAN on nine mostly stiff crystals without moments, the gap's dE/d ln V was on average 1.0 eV from the measured one and its dE/dP 7 meV per GPa, though a soft crystal's error per GPa can be many times that."}, "notes": ["The remaining notes are on the crystal's structure and ground state.", "The gap in r²SCAN is typically 20 to 30% too narrow, by our tests."], "caution": "Some of these results are doubtful; see the notes after them.", "values": {"gap_slope_with_pressure_meV_per_GPa": -16.9, "gap_slope_with_log_volume_eV": 0.37, "least_direct_gap_slope_with_log_volume_eV": 0.36, "hydrostatic_bulk_modulus_GPa": 22.1}, "structure": {"cell": {"a": 7.464, "b": 5.573, "c": 6.733}, "sites": [["K", "4c", 0.0149, 0.25, 0.1887], ["N", "4c", 0.153, 0.25, 0.6308], ["O", "4c", 0.0548, 0.25, 0.7807], ["O", "8d", 0.2011, 0.0554, 0.5531]], "relaxed_in": "r²SCAN", "starting_structure": "a calculated one from the Materials Project"}, "ground_state": {"method": "r²SCAN", "program": "dft", "energy_above_hull_meV_per_atom": 0, "band_gap_eV": 3.97, "magnetic_order": "none"}, "notes_on_the_results": {"notes": ["With 2% less and more volume (steps of 0.02 in ln V), and the shape and atoms relaxed, the pressure changes by +0.47 and −0.41 GPa, which is a bulk modulus of 22.1 GPa. Each 1% of volume changes a by 0.47%, b by 0.24% and c by 0.29%.", "The r²SCAN gap changes by −8 meV when squeezed and by +7 meV when stretched, so dE/d ln V is 0.37 eV and dE/dP is −16.9 meV per GPa.", "The least direct gap changes by −7 meV when squeezed and by +8 meV when stretched, so its dE/d ln V is 0.36 eV and its dE/dP is −16.3 meV per GPa.", "A slope of under 1 eV in the volume is within the method's error, so even its sign is unsure."]}, "run_times": {"this_property": ["r²SCAN relaxation in a fixed cell, 8 runs (20 atoms, 144 k-points): from 13 s (3 steps) to 33 s (6 steps) on 16 vCPUs (Intel Xeon), summing to 2.7 min.", "r²SCAN single point with band energies, 3 runs (20 atoms, 36 k-points): from 10 s to 23 s (both of those: bands at 49 k-points) on 16 vCPUs (Intel Xeon), summing to 47 s.", "Together these used 56 vCPU-minutes."]}}